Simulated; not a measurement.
{"formula": "Pt7Cu", "space_group": "Fm-3m", "property": "plasma frequency and Fermi velocity", "method": {"name": "r²SCAN", "program": "The DFT code and BoltzTraP2 26.3.1", "known_error": "In our tests on 28 metals, its plasma frequencies missed the measured ones by 13% in the median and were mostly too high, most of all in the magnets Fe and FeSn, at 1.7 and 2.6 times the measured."}, "notes": ["BoltzTraP2 interpolated the bands from 969 irreducible k-points. The sums over the Fermi surface are at 300 K, without spin–orbit coupling. The plasma frequency is Drude's, unscreened. All electrons are taken to have one mean free path λ, which isn't calculated. Correlations that make electrons heavier are left out."], "values": {"plasma_frequency_eV": 7.14, "rms_fermi_velocity_1e5_m_per_s": 4.85, "resistivity_times_mean_free_path_1e-16_ohm_m2": 5.19}, "structure": {"cell": {"a": 7.806}, "sites": [["Pt", "4a", 0, 0, 0], ["Pt", "24d", 0, 0.25, 0.25], ["Cu", "4b", 0.5, 0.5, 0.5]], "relaxed_in": "r²SCAN", "starting_structure": "a measured one from the Crystallography Open Database"}, "ground_state": {"method": "r²SCAN", "program": "dft", "energy_above_hull_meV_per_atom": 0, "magnetic_order": "none"}, "run_times": {"this_property": ["r²SCAN single point with band energies, 3 runs (8 atoms, 7×7×7 k-mesh): from 10 s (bands at 35 k-points) to 14 s (bands at 165 k-points) on 4 vCPUs (AMD EPYC), summing to 34 s.", "r²SCAN single point with band energies, 6 runs (8 atoms, 7×7×7 k-mesh): from 7 s (bands at 320 k-points) to 20 s (bands at 969 k-points) on 16 vCPUs, summing to 84 s.", "BoltzTraP2, band interpolation and Boltzmann transport, 5 runs (8 atoms, 15 bands): from 14 s (72 irreducible k-points) to 59 s (969 irreducible k-points) on 4 vCPUs (AMD EPYC), summing to 2.5 min.", "Together these used 35 vCPU-minutes."]}}